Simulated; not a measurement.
{"formula": "YScTa2Ge2", "space_group": "P4mm", "property": "Bader charges", "method": {"name": "r²SCAN, with Bader's analysis of the density", "program": "our DFT code", "known_error": "In our tests on over 100 crystals, our DFT code's and VASP's mean charges of an element differed by 0.01 e in the median, and by about 0.3 e at most, in perchlorates, where our DFT code's match a calculation with all the electrons."}, "notes": ["A Bader charge is not an oxidation state: in a salt it's usually smaller, and in an alloy it also counts how the atoms share the space.", "Our own script averages the atoms' charges, and gives any maximum of the density on a bond between two like atoms of a non-metal or metalloid to those atoms.", "Electrons between the atoms, as in an electride, count as an atom's unless the density has a maximum there.", "The values leave out spin–orbit coupling.", "The remaining notes are on the crystal's structure and ground state.", "r²SCAN can give a metal moments that are too large, or that the real one lacks, and can choose the wrong order."], "structure": {"cell": {"a": 3.959, "c": 7.686}, "sites": [["Y", "1a", 0, 0, 0], ["Sc", "1b", 0.5, 0.5, 0.2971], ["Ta", "2c", 0.5, 0, 0.6381], ["Ge", "1a", 0, 0, 0.3877], ["Ge", "1b", 0.5, 0.5, 0.8889]], "relaxed_in": "r²SCAN", "starting_structure": "a calculated one from the Open Quantum Materials Database"}, "values": {"mean_charges_e": {"Y": 1.56, "Sc": 1.46, "Ta": 0.36, "Ge": -1.87}, "mean_basin_volumes_Å3": {"Y": 16.4, "Sc": 13.1, "Ta": 18.1, "Ge": 27.4}}, "ground_state": {"method": "r²SCAN", "program": "our DFT code", "energy_above_hull_meV_per_atom": 27, "magnetic_order": "ferromagnetic"}, "run_times": {"this_property": ["Our DFT code, r²SCAN single point with Bader charges (6 atoms, 784 k-points, spin-polarised): 82 s on 4 vCPUs (AMD EPYC)."]}}